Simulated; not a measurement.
{"formula": "Ba2ZnPtO6", "space_group": "Fm-3m", "property": "plasma frequency and Fermi velocity", "method": {"name": "r²SCAN", "program": "The DFT code and BoltzTraP2 26.3.1", "known_error": "In our tests on 28 metals, its plasma frequencies missed the measured ones by 13% in the median and were mostly too high, most of all in the magnets Fe and FeSn, at 1.7 and 2.6 times the measured."}, "notes": ["BoltzTraP2 interpolated the bands from 2456 irreducible k-points. The sums over the Fermi surface are at 300 K, without spin–orbit coupling. The plasma frequency is Drude's, unscreened. All electrons are taken to have one mean free path λ, which isn't calculated. Correlations that make electrons heavier are left out.", "These are the figures of the magnetic order that is given, and can change much with that order.", "The remaining notes are on the crystal's structure and ground state.", "Without a U, r²SCAN can turn an insulating oxide or halide with moments into a metal.", "The magnetic orders were compared without spin–orbit coupling, which is strong on Pt, and can change which is lowest.", "r²SCAN can give a metal moments that are too large, or that the real one lacks, and can choose the wrong order."], "caution": "The crystal's structure or ground state is in some doubt; see the notes after the results.", "structure": {"cell": {"a": 8.1}, "sites": [["Ba", "8c", 0.25, 0.25, 0.25], ["Zn", "4a", 0, 0, 0], ["Pt", "4b", 0.5, 0.5, 0.5], ["O", "24e", 0.2575, 0, 0]], "relaxed_in": "r²SCAN", "starting_structure": "a calculated one from the Alexandria database"}, "values": {"plasma_frequency_eV": 1.21, "rms_fermi_velocity_1e5_m_per_s": 1.67, "resistivity_times_mean_free_path_1e-16_ohm_m2": 62.4, "spin_polarisation_of_current_percent": -100}, "ground_state": {"method": "r²SCAN", "program": "dft", "energy_above_hull_meV_per_atom": 27, "magnetic_order": "ferromagnetic"}, "notes_on_the_results": {"notes": ["The mean plasma frequency is 0.00 eV for the majority spin and 1.21 eV for the minority spin, which add in squares. In these sums the two spins have 0.00 and 0.26 states per eV and atom. With one relaxation time, the current's spin polarisation is 100%, in favour of the minority spin.", "The remaining notes are on the crystal's structure and ground state.", "By the formula's charges, its Pt has four 5d electrons, and in an octahedron spin–orbit coupling usually leaves such an ion with no moment (J = 0). So the real crystal may well have no moments on Pt, and no order of them. In our tests K₂OsBr₆ and Ba₂YIrO₆ kept their moments even with the coupling, though both are really non-magnetic (Warzanowski et al., doi:10.1103/PhysRevB.108.125120, 2023; and Hammerath et al., arXiv:1707.06027, 2017)."]}, "run_times": {"this_property": ["r²SCAN single point with band energies (10 atoms, 9×9×9 k-mesh, bands at 29 k-points, spin-polarised): 23 s on 4 vCPUs (AMD EPYC).", "r²SCAN single point with band energies, 13 runs (10 atoms, 9×9×9 k-mesh, spin-polarised): from 10 s (bands at 72 k-points) to 26 s (bands at 320 k-points) on 16 vCPUs (AMD EPYC), summing to 3.8 min.", "BoltzTraP2, band interpolation and Boltzmann transport, 6 runs (10 atoms, 8 bands): from 4 s (29 irreducible k-points) to 81 s (2,456 irreducible k-points) on 4 vCPUs, summing to 1.9 min.", "Together these used 70 vCPU-minutes."]}}